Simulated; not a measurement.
{"formula": "Ga9As8N", "space_group": "P31m", "property": "relaxed structure and formation energy", "method": {"name": "r²SCAN", "program": "dft", "known_error": "On compounds other than oxides and halides in our tests, it missed measured formation enthalpies by 0.06 eV per atom and volumes by 1.6% on average. Its competing phases and elements may have used one too. Put on one zero, their energies agreed within 0.13 meV per atom in nine of ten, but about one magnetic run in fifty ended in another state."}, "notes": ["A learned potential took the relaxation's first steps, and DFT finished it. No distortion of lower symmetry was looked for, except any that an order of spins or orbitals brings, so the crystal may be unstable against one.", "The hull is built from a list of measured and predicted phases of these elements, in the same method. Most of those were relaxed by a learned potential and then loosely by DFT, which in a few left the potential's cell as it was.", "A label such as Ga1 counts that element's sites, in the structure's order.", "The formation energy is relative to α-Ga, black As (not its usual form) and N₂ molecules.", "Our list of phases has no other structure of this formula, so none was compared."], "caution": "Some of these results are doubtful; see the notes after them.", "structure": {"cell": {"a": 6.78, "c": 9.589}, "sites": [["Ga", "1a", 0, 0, 0], ["Ga", "2b", "1/3", "2/3", 0.0352], ["Ga", "3c", 0.2862, 0, 0.7153], ["Ga", "3c", 0.6708, 0, 0.3687], ["As", "2b", "1/3", "2/3", 0.7848], ["As", "3c", 0.3308, 0, 0.4594], ["As", "3c", 0.6736, 0, 0.1133], ["N", "1a", 0, 0, 0.786]], "relaxed_in": "r²SCAN", "before_relaxation": {"source": "a calculated one from the Open Quantum Materials Database", "space_group": "P31m", "cell": {"a": 6.865, "c": 9.712}, "sites": [["Ga", "1a", 0, 0, 0], ["Ga", "2b", "1/3", "2/3", 0.0344], ["Ga", "3c", 0.2864, 0, 0.7156], ["Ga", "3c", 0.6708, 0, 0.3687], ["As", "2b", "1/3", "2/3", 0.7836], ["As", "3c", 0.3312, 0, 0.4598], ["As", "3c", 0.6739, 0, 0.1132], ["N", "1a", 0, 0, 0.786]]}}, "values": {"formation_energy_eV_per_atom": -0.389, "energy_above_hull_meV_per_atom": 87, "cohesive_energy_eV_per_atom": 3.35, "band_gap_eV": 0.0, "states_at_fermi_level_per_eV_per_atom": 0.002, "unenhanced_sommerfeld_coefficient_mJ_per_K2_per_mol_of_atoms": 0.006, "density_g_per_cm3": 5.4, "volume_Å3_per_atom": 21.21, "magnetic_order": "none", "dimensions_of_bonding": 3, "is_polar": true, "nearest_neighbours_Å": {"Ga–N": 2.05, "Ga–As": 2.4}, "neighbours": {"Ga1 and Ga3": "1 N at 2.05 to 2.06 Å and 3 As at 2.47 to 2.52 Å [GaNAs₃ tetrahedron, angles 101 to 117°]", "Ga2": "4 As at 2.40 Å [GaAs₄ tetrahedron]", "Ga4": "4 As (2 at 2.40, 1 at 2.45 and 1 at 2.46 Å) [GaAs₄ tetrahedron]", "As1": "4 Ga (1 at 2.40 and 3 at 2.52 Å)", "As2 and As3": "4 Ga at 2.40 to 2.47 Å", "N": "4 Ga (1 at 2.05 and 3 at 2.06 Å)"}, "shortest_distances_of_other_pairs_Å": {"Ga–Ga": 3.35}, "lowest_mixture_of_other_formulas": [{"formula": "GaAs", "space_group": "F-43m", "share_of_atoms": 0.889, "formation_energy_eV_per_atom": -0.454, "structure_is_from": "the Materials Project"}, {"formula": "GaN", "space_group": "P6_3mc", "share_of_atoms": 0.111, "formation_energy_eV_per_atom": -0.653, "structure_is_from": "the Materials Project"}], "energy_above_that_mixture_meV_per_atom": 87}, "notes_on_the_results": {"notes": ["The states at the Fermi level are averaged over about 0.1 eV. The mesh of k-points doesn't resolve so few, so they and the Sommerfeld coefficient are only rough.", "No moments survive from a start with parallel spins.", "Any gap is under 0.05 eV, as the valence and conduction bands touch or nearly do. They are at most 0.01 eV apart.", "Its bands, in r²SCAN, touch or overlap only slightly, and that functional can close a real gap."]}, "run_times": {"relaxation_and_ground_state": ["The learned potential PET-MAD, first guess at the structure, which DFT may not use (18 atoms): 14 s on 4 vCPUs (AMD EPYC).", "r²SCAN single point, 3 runs (18 atoms): from 22 s (81 k-points, light settings) to 34 s (81 k-points, spin-polarised, light settings) on 4 vCPUs (AMD EPYC), summing to 84 s.", "r²SCAN single point (18 atoms, 700 k-points): 33 s on 16 vCPUs (AMD EPYC).", "r²SCAN relaxation (18 atoms, 144 k-points, 4 steps): 21 s on 16 vCPUs (AMD EPYC).", "r²SCAN single point with band energies, 2 runs (18 atoms, 144 k-points): 41 s (bands at 91 k-points) and 69 s (bands at 266 k-points) on 16 vCPUs (AMD EPYC).", "r²SCAN single point with band energies (18 atoms, 144 k-points, bands at 3 k-points): 39 s on 4 vCPUs (AMD EPYC).", "Together these used 53 vCPU-minutes."]}}